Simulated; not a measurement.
{"formula": "ZrSiO4", "space_group": "I4_1/amd", "property": "surface energy and band edges", "of": {"face": "(1 1 0)", "termination": "2 O, with ZrSi at 0.86 Å beneath it as cut"}, "method": {"name": "r²SCAN on a slab, with HSE06 for the band edges that are marked so", "program": "dft", "known_error": "In our tests on ten faces, ionisation energies were on average 0.4 eV off in HSE06 and 0.8 in r²SCAN, and up to 1.1 and 1.7 too low (MgO), and seven faces' affinities 0.3 and 0.4 eV off on average, and up to 0.9 and 1.2; the surface energy is untested."}, "notes": ["The band edges are the crystal's own, and leave out the face's states in the gap.", "The cut breaks 14.3 Zr–O (2.14 Å) bonds per nm², for the two new faces together.", "The slab is bare and stoichiometric. A learned potential (PET-OMat) chose its cut and starting positions, from which r²SCAN relaxed it, with its middle held. A reconstruction may have been missed.", "The remaining notes are on the crystal's structure and ground state.", "The gap in r²SCAN is typically 20 to 30% too narrow, by our tests."], "values": {"surface_energy_J_per_m2": 1.41, "ionisation_energy_eV": 8.42, "electron_affinity_eV": 3.19, "ionisation_energy_hse06_eV": 9.25, "electron_affinity_hse06_eV": 2.8, "gap_at_face_eV": 4.84, "filled_surface_states_above_valence_top_eV": 0.26, "empty_surface_states_below_conduction_bottom_eV": 0.14, "tensile_surface_stress_averaged_over_directions_N_per_m": 3.0, "outer_atoms_move_out_from_slab_middle_A": {"O": 0.07}}, "structure": {"origin_choice": 2, "cell": {"a": 6.624, "c": 5.988}, "sites": [["Zr", "4a", 0, 0.75, 0.125], ["Si", "4b", 0, 0.25, 0.375], ["O", "16h", 0, 0.066, 0.1959]], "relaxed_in": "r²SCAN", "starting_structure": "a measured one from the Crystallography Open Database", "slab": {"atoms": 60, "thickness_A": 23.4, "surface_cell": {"a": 5.56, "b": 5.56, "gamma": 114.8}}}, "ground_state": {"method": "r²SCAN", "program": "dft", "energy_above_hull_meV_per_atom": 0, "magnetic_order": "none"}, "run_times": {"this_property": ["The learned potential PET-OMat, first guess at the structure, which DFT may not use (12 atoms): 30 s on 4 vCPUs (Intel Xeon).", "The learned potential PET-OMat, screening and relaxations of candidate slabs, 3 runs (at most 128 atoms): from 79 s (1 face) to 6.4 min (13 faces) on 16 vCPUs, summing to 9.2 min.", "r²SCAN relaxation in a fixed cell, 6 runs (9 k-points, cell with vacuum): from 21 s (60 atoms, 2 steps) to 69 s (60 atoms, 5 steps) on 16 vCPUs, summing to 3.9 min.", "r²SCAN single point, 4 runs (16 k-points, cell with vacuum): from 15 s (48 atoms) to 31 s (60 atoms) on 16 vCPUs (AMD EPYC), summing to 1.8 min.", "r²SCAN single point, 8 runs: from 6 s (12 atoms, 96 k-points) to 45 s (36 atoms, 16 k-points, cell with vacuum) on 4 vCPUs, summing to 3.2 min.", "r²SCAN single point with band energies, 3 runs (16 k-points, cell with vacuum): from 59 s (60 atoms, bands at 24 k-points) to 76 s (72 atoms, bands at 22 k-points) on 16 vCPUs (AMD EPYC), summing to 3.5 min.", "r²SCAN single point with band energies, 2 runs (12 atoms, bands at 1 k-point): 4 s (45 k-points) and 4 s (4×4×4 k-mesh) on 4 vCPUs (AMD EPYC).", "HSE06 single point with band energies (12 atoms, 45 k-points, bands at 3 k-points): 92 s on 16 vCPUs (Intel Xeon).", "HSE06 single point, 3 runs (cell with vacuum): from 76 s to 3.1 min (both of those: 36 atoms, 9 k-points) on 16 vCPUs (AMD EPYC), summing to 7.1 min.", "Together these used 7.4 vCPU-hours.", "These runs were for 3 cuts of its faces together."]}}